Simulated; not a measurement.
{"formula": "V3Pd", "space_group": "Pm-3n", "property": "altermagnetism and spin splitting", "method": {"name": "r²SCAN", "program": "dft", "known_error": "Its classing of a given order agreed with a second analysis for all 137 antiferromagnets in our tests, so it is as sure as the calculated order and structure."}, "notes": ["The remaining notes are on the crystal's structure and ground state.", "r²SCAN can give a metal moments that are too large, or that the real one lacks, and can choose the wrong order."], "caution": "The crystal's structure or ground state is in some doubt; see the notes after the results.", "structure": {"cell": {"a": 4.799}, "sites": [["V", "6c", 0.25, 0, 0.5], ["Pd", "2a", 0, 0, 0]], "relaxed_in": "r²SCAN", "starting_structure": "a measured one from the Crystallography Open Database"}, "values": {"is_altermagnet": false, "largest_spin_moment_within_a_sphere_μB": 0.91}, "ground_state": {"method": "r²SCAN", "program": "dft", "energy_above_hull_meV_per_atom": 4, "magnetic_order": "antiferromagnetic"}, "notes_on_the_results": {"notes": ["In the calculated order, spins are opposed in all of the V–V pairs at 2.40 Å and in half at 2.94 Å. The real crystal's pattern can be another.", "It isn't an altermagnet, since an inversion takes one spin's atoms to the other's, which makes the two spins' bands the same at every k-point. None of the orders that were searched is one.", "The remaining notes are on the crystal's structure and ground state.", "Learned potentials relaxed some other structures of this formula and put them higher, and DFT didn't calculate them, so one may still be lower."]}}